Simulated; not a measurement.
{"formula": "Fe2CoSi", "space_group": "F-43m", "property": "a structure, formation energy and energy above competing phases from up to four learned potentials", "method": {"name": "a look by learned potentials, starting from the crystal as relaxed in r²SCAN", "program": "UPET 0.3.1; MACE 0.3.16; ASE 3.30", "run_in": "the learned potential PET-OMATPES", "as_run": ["Learned potentials relaxed the crystal again, with its symmetry kept, so the structure and all values here come from their relaxations and not from DFT's. They give no moments and no gap. This is PET-OMATPES's structure."], "in_general": "Up to four learned potentials, and not DFT, relax the crystal, its elements and its likeliest competing phases: PET-MAD 1.6 and PET-OMATPES, which learned r²SCAN, and PET-OMat and MACE-MPA-0, which learned PBE. The first that suits it gives the values. None has dispersion or tells magnetic orders apart. For nine in ten dense, nonmagnetic crystals, volume was within 1% of r²SCAN's, and energy above competing phases within 25 meV per atom. ASE relaxes each structure, and our own scripts compare their energies. A gas is taken as a solid, with a fixed correction to r²SCAN's gas in the potentials that learned that functional."}, "notes": ["potential | learned from | space group | volume (Å³ per atom) | formation energy (eV per atom) | height above the lowest mixture (meV per atom)", "Fixed settings of the potentials' relaxations of a crystal and its competing phases, unless a run says otherwise: BFGS moves the atoms and the cell together, in steps of up to 0.15 Å, until the forces are under 0.003 eV/Å or ten energies in a row lie within 0.04 meV per atom. It stops after 300 steps, or fewer in a cell of over 20 atoms, and has then settled only if its energy moved by under 2 meV per atom in the last fifth of those steps."], "caution": "Some of these results are doubtful; see the notes after them.", "values": {"volume_in_a_learned_potential_at_its_own_relaxed_structure_in_Å³_per_atom": 10.73, "formation_energy_in_a_learned_potential_at_its_own_relaxed_structures_in_eV_per_atom": -0.329, "energy_above_competing_phases_in_a_learned_potential_at_its_own_relaxed_structures_in_meV_per_atom": 2}, "structure": {"cell": {"a": 5.566}, "sites": [["Fe", "4a", 0, 0, 0], ["Fe", "4c", 0.25, 0.25, 0.25], ["Co", "4b", 0.5, 0.5, 0.5], ["Si", "4d", 0.75, 0.75, 0.75]], "relaxed_in": "r²SCAN", "starting_structure": "a calculated one from the Materials Project"}, "notes_on_the_results": {"notes": ["Learned potentials relaxed the crystal again, with its symmetry kept, so the structure and all values here come from their relaxations and not from DFT's. They give no moments and no gap. This is PET-OMATPES's structure.", "Relaxed Fe₂CoSi: space group F-43m, 4 atoms in the primitive cell, 10.73 Å³ per atom, 7.69 g/cm³", "{\"group\": \"F-43m\", \"cell\": {\"a\": 5.558}, \"sites\": [[\"Fe\", \"4a\", 0, 0, 0], [\"Fe\", \"4c\", 0.25, 0.25, 0.25], [\"Co\", \"4b\", 0.5, 0.5, 0.5], [\"Si\", \"4d\", 0.75, 0.75, 0.75]]}", "Neighbours: Fe1 has 4 Fe at 2.41 Å, 4 Si at 2.41 Å and 6 Co at 2.78 Å. Fe2 has 4 Co at 2.41 Å, 4 Fe at 2.41 Å and 6 Si at 2.78 Å. Co has 10 Fe (4 at 2.41 and 6 at 2.78 Å) and 4 Si at 2.41 Å. Si has 10 Fe (4 at 2.41 and 6 at 2.78 Å) and 4 Co at 2.41 Å. The shortest Co–Co distance is 3.93 Å and Si–Si 3.93 Å.", "PET-OMATPES | r²SCAN | F-43m | 10.73 | −0.329 | 2", "PET-OMat | PBE | F-43m | 11.04 | −0.374 | −10", "MACE-MPA-0 | PBE | F-43m | 11.07 | −0.334 | 2", "Each potential's energies are on its own scale. It relaxed the elements too, and the listed phases that were likeliest to compete: 16 compounds of other formulas. In PET-OMATPES the energy above these competing phases is 2 meV per atom, which is the height above the mixture.", "PET-MAD is left out, since it learned from calculations without spin. Given the above, the following numbers count as no result, and can be far off. PET-MAD gave a volume of 10.24 Å³ per atom, a formation energy of −0.382 eV per atom and a height of 102 meV per atom above the lowest mixture.", "In PET-OMATPES, PET-OMat and MACE-MPA-0, the lowest mixture is 50% Fe₃Co₃Si₂ (from the Materials Project, space group R3m) and 50% Fe₅CoSi₂ (structure by analogy, space group P-4m2), by atoms. In PET-MAD, it is 60% Fe₄Co₅Si₃ (from our own calculations, space group Imm2) and 40% Fe₃Si (from the Materials Project, space group Fm-3m), by atoms.", "In our tests against r²SCAN, PET-OMATPES's formation energies were typically 0.1 eV too high for each Fe (with a scatter of 0.15) and 0.1 eV too low for each Co (with a scatter of 0.1).", "Relaxing the crystal took 3 steps in PET-OMATPES (from PET-OMat's result), 2 steps in PET-OMat and 3 steps in MACE-MPA-0."], "on_the_method": {"caveats": ["In our tests against r²SCAN, PET-OMATPES's formation energies were typically 0.1 eV too high for each Fe (with a scatter of 0.15) and 0.1 eV too low for each Co (with a scatter of 0.1)."]}}, "run_times": {"this_calculation": ["The learned potentials MACE-MPA-0, PET-MAD, PET-OMat and PET-OMATPES, relaxation in each, 22 runs: from 15 s (2 atoms) to 43 s (12 atoms) on 4 vCPUs, summing to 8.5 min."]}}